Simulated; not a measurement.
{"series": "On surfaces of Al₂O₃ that end in a halide, Zn(C₂H₅)₂ hands one C₂H₅ to a metal atom, and leaves with one of the surface's halogen atoms", "what_changes": "the face or the site", "about": "These values are gathered from the members' own records, and the series may have further members that aren't given here. A pair of members is compared in the methods that have both. The methods disagree on it if two put it in opposite orders, each by more than any stated margin, and it's otherwise too close to tell if one is within that margin. Signs are counted likewise. A percentage is null where the mean size is within the margin. Agreement between methods doesn't show that they're right.", "quantities": [{"quantity": "the barrier from the lowest earlier minimum on the surface to the saddle, in eV", "methods_and_checks": ["A model of a step in thermal atomic layer etching. Materials and reagents are varied systematically, so this pair needn't be a known or workable etch. A star marks what is bound to the surface. Each gas is the one written molecule, though some would condense or form dimers, as those of Al and Ga do strongly. Plane-wave PAW DFT on slabs in the DFT code, with no zero-point terms. A learned potential proposed the structures, r²SCAN+rVV10 converged them, and any other method is a single point on those. This sort missed our check against the temperatures at which chlorosilanes begin to exchange Cl for F on fluoride powders, which tests only an order. Over 14 cases, the path's highest point over the free reagent in r²SCAN+rVV10 put 16 of 22 like pairs (73%) in the measured order, where the mark was 75% and chance gives 50%. No other reagent or sort of surface was tested. Si(CH₃)₄, which doesn't react, lay above SiCl₄ on 5 of the 5 fluorides that have both values, where the mark was 5 of 6. No single step's measured barrier was found. RPBE has no dispersion term, so can put a state that dispersion binds, as it does a large adsorbed molecule, far too high. The methods' agreement is therefore also counted without it. A search with twice the effort and another seed led DFT to a highest saddle or a product over 0.1 eV lower in 8 of 28 repeated cases (by up to 1.19 eV), and to another sort of outcome in 3. On bare oxides alone, it found a lower one in 4 of 7. "], "members": [{"member": "amorphous Al₂O₃ with 7.2 F per nm²", "note": "F* + Zn(C₂H₅)₂ → C₂H₅* + ZnF(C₂H₅). Zn goes to a terminal F of the same Al atom. In r²SCAN+rVV10 this path's own products lie 1.0 eV above the saddle. It's on the prepared surface, which can rebuild to a lower form. Its own record lists a doubt. ", "r²SCAN+rVV10": 0.49, "HSE06-D3(BJ)": 0.54, "rev-vdW-DF2": 0.5, "RPBE": 0.25, "ωB97M-V": 0.56}, {"member": "fluorinated α-Al₂O₃(0001), with 10.2 F per nm²", "note": "F* + Zn(C₂H₅)₂ → C₂H₅* + ZnF(C₂H₅). Zn goes to a terminal F of the same Al atom. In r²SCAN+rVV10 this path's own products lie 1.2 eV above the saddle. It's on the prepared surface, which can rebuild to a lower form. Its own record lists a doubt.", "r²SCAN+rVV10": 0.06, "HSE06-D3(BJ)": 0.04, "rev-vdW-DF2": 0.05, "RPBE": -0.05, "ωB97M-V": 0.04}, {"member": "fluorinated α-Al₂O₃(0001), with 15.3 F per nm²", "note": "F* + Zn(C₂H₅)₂ → C₂H₅* + ZnF(C₂H₅). Zn goes to a bridging F of the same Al atom. In r²SCAN+rVV10 this path's own products lie 0.7 eV above the saddle. Its own record lists a doubt.", "r²SCAN+rVV10": 1.69, "HSE06-D3(BJ)": 1.81, "rev-vdW-DF2": 1.68, "RPBE": 1.88, "ωB97M-V": 1.65}], "agreement": {"margin": 0.03, "all methods but RPBE": {"on_each_member's_sign": {"agree": 3, "disagree": 0}, "on_each_pair's_order": {"agree": 3, "disagree": 0}}, "all methods": {"on_each_member's_sign": {"agree": 2, "disagree": 1}, "on_each_pair's_order": {"agree": 3, "disagree": 0}}, "HSE06-D3(BJ) against r²SCAN+rVV10": {"on_each_member's_sign": {"agree": 3, "disagree": 0}, "on_each_pair's_order": {"agree": 3, "disagree": 0}, "mean_difference": 0.05, "mean_absolute_difference_as_percent_of_the_mean_size": 8.5, "mean_absolute_difference_in_changes_between_members_as_percent_of_their_mean_size": 8.6}, "rev-vdW-DF2 against r²SCAN+rVV10": {"on_each_member's_sign": {"agree": 3, "disagree": 0}, "on_each_pair's_order": {"agree": 3, "disagree": 0}, "mean_difference": -0.00333, "mean_absolute_difference_as_percent_of_the_mean_size": 1.3, "mean_absolute_difference_in_changes_between_members_as_percent_of_their_mean_size": 1.2}, "ωB97M-V against r²SCAN+rVV10": {"on_each_member's_sign": {"agree": 3, "disagree": 0}, "on_each_pair's_order": {"agree": 3, "disagree": 0}, "mean_difference": 0.00333, "mean_absolute_difference_as_percent_of_the_mean_size": 5.8, "mean_absolute_difference_in_changes_between_members_as_percent_of_their_mean_size": 6.7}, "RPBE against r²SCAN+rVV10": {"on_each_member's_sign": {"agree": 2, "disagree": 1}, "on_each_pair's_order": {"agree": 3, "disagree": 0}, "mean_difference": -0.0533, "mean_absolute_difference_as_percent_of_the_mean_size": 24.1, "mean_absolute_difference_in_changes_between_members_as_percent_of_their_mean_size": 26.4}}}, {"quantity": "the largest rise on the whole way from the reactants to the products, any desorption included, in eV", "methods_and_checks": ["A model of a step in thermal atomic layer etching. Materials and reagents are varied systematically, so this pair needn't be a known or workable etch. A star marks what is bound to the surface. Each gas is the one written molecule, though some would condense or form dimers, as those of Al and Ga do strongly. Plane-wave PAW DFT on slabs in the DFT code, with no zero-point terms. A learned potential proposed the structures, r²SCAN+rVV10 converged them, and any other method is a single point on those. This sort missed our check against the temperatures at which chlorosilanes begin to exchange Cl for F on fluoride powders, which tests only an order. Over 14 cases, the path's highest point over the free reagent in r²SCAN+rVV10 put 16 of 22 like pairs (73%) in the measured order, where the mark was 75% and chance gives 50%. No other reagent or sort of surface was tested. Si(CH₃)₄, which doesn't react, lay above SiCl₄ on 5 of the 5 fluorides that have both values, where the mark was 5 of 6. No single step's measured barrier was found. RPBE has no dispersion term, so can put a state that dispersion binds, as it does a large adsorbed molecule, far too high. The methods' agreement is therefore also counted without it. A search with twice the effort and another seed led DFT to a highest saddle or a product over 0.1 eV lower in 8 of 28 repeated cases (by up to 1.19 eV), and to another sort of outcome in 3. On bare oxides alone, it found a lower one in 4 of 7. "], "members": [{"member": "amorphous Al₂O₃ with 7.2 F per nm²", "note": "F* + Zn(C₂H₅)₂ → C₂H₅* + ZnF(C₂H₅). Zn goes to a terminal F of the same Al atom. In r²SCAN+rVV10 this path's own products lie 1.0 eV above the saddle. It's on the prepared surface, which can rebuild to a lower form. In r²SCAN+rVV10 it is the leaving molecule's desorption (with any later settling of the surface), after the exchange, from the most strongly bound state that a separate search found, into which no path was calculated. Along the path alone it's 1.49 eV. It runs up to products 0.1 eV above their lowest form. Its own record lists a doubt.", "r²SCAN+rVV10": 2.04, "HSE06-D3(BJ)": 1.99, "rev-vdW-DF2": 1.66, "RPBE": 0.81, "ωB97M-V": 2.0}, {"member": "fluorinated α-Al₂O₃(0001), with 10.2 F per nm²", "note": "F* + Zn(C₂H₅)₂ → C₂H₅* + ZnF(C₂H₅). Zn goes to a terminal F of the same Al atom. In r²SCAN+rVV10 this path's own products lie 1.2 eV above the saddle. It's on the prepared surface, which can rebuild to a lower form. In r²SCAN+rVV10 it is the leaving molecule's desorption (with any later settling of the surface), after the exchange, from the most strongly bound state that a separate search found, into which no path was calculated. Along the path alone it's 1.25 eV. Its own record lists a doubt.", "r²SCAN+rVV10": 1.99, "HSE06-D3(BJ)": 1.89, "rev-vdW-DF2": 1.6, "RPBE": 0.81, "ωB97M-V": 1.94}, {"member": "fluorinated α-Al₂O₃(0001), with 15.3 F per nm²", "note": "F* + Zn(C₂H₅)₂ → C₂H₅* + ZnF(C₂H₅). Zn goes to a bridging F of the same Al atom. In r²SCAN+rVV10 this path's own products lie 0.7 eV above the saddle. Its own record lists a doubt.", "r²SCAN+rVV10": 2.38, "HSE06-D3(BJ)": 2.35, "rev-vdW-DF2": 2.2, "RPBE": 2.2, "ωB97M-V": 2.34}], "agreement": {"margin": 0.03, "all methods but RPBE": {"on_each_member's_sign": {"agree": 3, "disagree": 0}, "on_each_pair's_order": {"agree": 3, "disagree": 0}}, "all methods": {"on_each_member's_sign": {"agree": 3, "disagree": 0}, "on_each_pair's_order": {"agree": 2, "disagree": 0, "too_close_to_tell": 1}}, "HSE06-D3(BJ) against r²SCAN+rVV10": {"on_each_member's_sign": {"agree": 3, "disagree": 0}, "on_each_pair's_order": {"agree": 3, "disagree": 0}, "mean_difference": -0.06, "mean_absolute_difference_as_percent_of_the_mean_size": 2.8, "mean_absolute_difference_in_changes_between_members_as_percent_of_their_mean_size": 17.9}, "rev-vdW-DF2 against r²SCAN+rVV10": {"on_each_member's_sign": {"agree": 3, "disagree": 0}, "on_each_pair's_order": {"agree": 3, "disagree": 0}, "mean_difference": -0.317, "mean_absolute_difference_as_percent_of_the_mean_size": 14.8, "mean_absolute_difference_in_changes_between_members_as_percent_of_their_mean_size": 53.8}, "ωB97M-V against r²SCAN+rVV10": {"on_each_member's_sign": {"agree": 3, "disagree": 0}, "on_each_pair's_order": {"agree": 3, "disagree": 0}, "mean_difference": -0.0433, "mean_absolute_difference_as_percent_of_the_mean_size": 2.0, "mean_absolute_difference_in_changes_between_members_as_percent_of_their_mean_size": 2.6}, "RPBE against r²SCAN+rVV10": {"on_each_member's_sign": {"agree": 3, "disagree": 0}, "on_each_pair's_order": {"agree": 2, "disagree": 0, "too_close_to_tell": 1}, "mean_difference": -0.863, "mean_absolute_difference_as_percent_of_the_mean_size": 40.4, "mean_absolute_difference_in_changes_between_members_as_percent_of_their_mean_size": 269.2}}}, {"quantity": "the saddle's energy from the gas, in eV", "methods_and_checks": ["A model of a step in thermal atomic layer etching. Materials and reagents are varied systematically, so this pair needn't be a known or workable etch. A star marks what is bound to the surface. Each gas is the one written molecule, though some would condense or form dimers, as those of Al and Ga do strongly. Plane-wave PAW DFT on slabs in the DFT code, with no zero-point terms. A learned potential proposed the structures, r²SCAN+rVV10 converged them, and any other method is a single point on those. This sort missed our check against the temperatures at which chlorosilanes begin to exchange Cl for F on fluoride powders, which tests only an order. Over 14 cases, the path's highest point over the free reagent in r²SCAN+rVV10 put 16 of 22 like pairs (73%) in the measured order, where the mark was 75% and chance gives 50%. No other reagent or sort of surface was tested. Si(CH₃)₄, which doesn't react, lay above SiCl₄ on 5 of the 5 fluorides that have both values, where the mark was 5 of 6. No single step's measured barrier was found. RPBE has no dispersion term, so can put a state that dispersion binds, as it does a large adsorbed molecule, far too high. The methods' agreement is therefore also counted without it. A search with twice the effort and another seed led DFT to a highest saddle or a product over 0.1 eV lower in 8 of 28 repeated cases (by up to 1.19 eV), and to another sort of outcome in 3. On bare oxides alone, it found a lower one in 4 of 7. "], "members": [{"member": "amorphous Al₂O₃ with 7.2 F per nm²", "note": "F* + Zn(C₂H₅)₂ → C₂H₅* + ZnF(C₂H₅). Zn goes to a terminal F of the same Al atom. In r²SCAN+rVV10 this path's own products lie 1.0 eV above the saddle. It's on the prepared surface, which can rebuild to a lower form. Its own record lists a doubt.", "r²SCAN+rVV10": -0.34, "HSE06-D3(BJ)": -0.3, "rev-vdW-DF2": -0.11, "RPBE": 0.64, "ωB97M-V": -0.29}, {"member": "fluorinated α-Al₂O₃(0001), with 10.2 F per nm²", "note": "F* + Zn(C₂H₅)₂ → C₂H₅* + ZnF(C₂H₅). Zn goes to a terminal F of the same Al atom. In r²SCAN+rVV10 this path's own products lie 1.2 eV above the saddle. It's on the prepared surface, which can rebuild to a lower form. Its own record lists a doubt.", "r²SCAN+rVV10": -0.75, "HSE06-D3(BJ)": -0.73, "rev-vdW-DF2": -0.45, "RPBE": 0.45, "ωB97M-V": -0.7}, {"member": "fluorinated α-Al₂O₃(0001), with 15.3 F per nm²", "note": "F* + Zn(C₂H₅)₂ → C₂H₅* + ZnF(C₂H₅). Zn goes to a bridging F of the same Al atom. In r²SCAN+rVV10 this path's own products lie 0.7 eV above the saddle. Its own record lists a doubt.", "r²SCAN+rVV10": 1.28, "HSE06-D3(BJ)": 1.29, "rev-vdW-DF2": 1.33, "RPBE": 2.14, "ωB97M-V": 1.21}], "agreement": {"margin": 0.03, "all methods but RPBE": {"on_each_member's_sign": {"agree": 3, "disagree": 0}, "on_each_pair's_order": {"agree": 3, "disagree": 0}}, "all methods": {"on_each_member's_sign": {"agree": 1, "disagree": 2}, "on_each_pair's_order": {"agree": 3, "disagree": 0}}, "HSE06-D3(BJ) against r²SCAN+rVV10": {"on_each_member's_sign": {"agree": 3, "disagree": 0}, "on_each_pair's_order": {"agree": 3, "disagree": 0}, "mean_difference": 0.0233, "mean_absolute_difference_as_percent_of_the_mean_size": 3.0, "mean_absolute_difference_in_changes_between_members_as_percent_of_their_mean_size": 1.5}, "rev-vdW-DF2 against r²SCAN+rVV10": {"on_each_member's_sign": {"agree": 3, "disagree": 0}, "on_each_pair's_order": {"agree": 3, "disagree": 0}, "mean_difference": 0.193, "mean_absolute_difference_as_percent_of_the_mean_size": 24.5, "mean_absolute_difference_in_changes_between_members_as_percent_of_their_mean_size": 12.3}, "ωB97M-V against r²SCAN+rVV10": {"on_each_member's_sign": {"agree": 3, "disagree": 0}, "on_each_pair's_order": {"agree": 3, "disagree": 0}, "mean_difference": 0.01, "mean_absolute_difference_as_percent_of_the_mean_size": 7.2, "mean_absolute_difference_in_changes_between_members_as_percent_of_their_mean_size": 5.9}, "RPBE against r²SCAN+rVV10": {"on_each_member's_sign": {"agree": 1, "disagree": 2}, "on_each_pair's_order": {"agree": 3, "disagree": 0}, "mean_difference": 1.01, "mean_absolute_difference_as_percent_of_the_mean_size": 128.3, "mean_absolute_difference_in_changes_between_members_as_percent_of_their_mean_size": 16.7}}}, {"quantity": "the adsorption energy, in eV", "methods_and_checks": ["A model of a step in thermal atomic layer etching. Materials and reagents are varied systematically, so this pair needn't be a known or workable etch. A star marks what is bound to the surface. Each gas is the one written molecule, though some would condense or form dimers, as those of Al and Ga do strongly. Plane-wave PAW DFT on slabs in the DFT code, with no zero-point terms. A learned potential proposed the structures, r²SCAN+rVV10 converged them, and any other method is a single point on those. This sort missed our check against the temperatures at which chlorosilanes begin to exchange Cl for F on fluoride powders, which tests only an order. Over 14 cases, the path's highest point over the free reagent in r²SCAN+rVV10 put 16 of 22 like pairs (73%) in the measured order, where the mark was 75% and chance gives 50%. No other reagent or sort of surface was tested. Si(CH₃)₄, which doesn't react, lay above SiCl₄ on 5 of the 5 fluorides that have both values, where the mark was 5 of 6. No single step's measured barrier was found. RPBE has no dispersion term, so can put a state that dispersion binds, as it does a large adsorbed molecule, far too high. The methods' agreement is therefore also counted without it. A search with twice the effort and another seed led DFT to a highest saddle or a product over 0.1 eV lower in 8 of 28 repeated cases (by up to 1.19 eV), and to another sort of outcome in 3. On bare oxides alone, it found a lower one in 4 of 7. "], "members": [{"member": "amorphous Al₂O₃ with 7.2 F per nm²", "note": "F* + Zn(C₂H₅)₂ → C₂H₅* + ZnF(C₂H₅). It's on the prepared surface, which can rebuild to a lower form. Its own record lists a doubt. ", "r²SCAN+rVV10": -0.83, "HSE06-D3(BJ)": -0.84, "rev-vdW-DF2": -0.61, "RPBE": 0.39, "ωB97M-V": -0.85}, {"member": "fluorinated α-Al₂O₃(0001), with 10.2 F per nm²", "note": "F* + Zn(C₂H₅)₂ → C₂H₅* + ZnF(C₂H₅). It's on the prepared surface, which can rebuild to a lower form. Its own record lists a doubt.", "r²SCAN+rVV10": -0.81, "HSE06-D3(BJ)": -0.77, "rev-vdW-DF2": -0.51, "RPBE": 0.5, "ωB97M-V": -0.74}, {"member": "fluorinated α-Al₂O₃(0001), with 15.3 F per nm²", "note": "F* + Zn(C₂H₅)₂ → C₂H₅* + ZnF(C₂H₅). Its own record lists a doubt.", "r²SCAN+rVV10": -0.41, "HSE06-D3(BJ)": -0.51, "rev-vdW-DF2": -0.34, "RPBE": 0.26, "ωB97M-V": -0.43}], "agreement": {"margin": 0.03, "all methods but RPBE": {"on_each_member's_sign": {"agree": 3, "disagree": 0}, "on_each_pair's_order": {"agree": 2, "disagree": 0, "too_close_to_tell": 1}}, "all methods": {"on_each_member's_sign": {"agree": 0, "disagree": 3}, "on_each_pair's_order": {"agree": 0, "disagree": 2, "too_close_to_tell": 1}}, "HSE06-D3(BJ) against r²SCAN+rVV10": {"on_each_member's_sign": {"agree": 3, "disagree": 0}, "on_each_pair's_order": {"agree": 2, "disagree": 0, "too_close_to_tell": 1}, "mean_difference": -0.0233, "mean_absolute_difference_as_percent_of_the_mean_size": 7.3, "mean_absolute_difference_in_changes_between_members_as_percent_of_their_mean_size": 33.3}, "rev-vdW-DF2 against r²SCAN+rVV10": {"on_each_member's_sign": {"agree": 3, "disagree": 0}, "on_each_pair's_order": {"agree": 2, "disagree": 0, "too_close_to_tell": 1}, "mean_difference": 0.197, "mean_absolute_difference_as_percent_of_the_mean_size": 28.8, "mean_absolute_difference_in_changes_between_members_as_percent_of_their_mean_size": 54.8}, "ωB97M-V against r²SCAN+rVV10": {"on_each_member's_sign": {"agree": 3, "disagree": 0}, "on_each_pair's_order": {"agree": 2, "disagree": 0, "too_close_to_tell": 1}, "mean_difference": 0.01, "mean_absolute_difference_as_percent_of_the_mean_size": 5.4, "mean_absolute_difference_in_changes_between_members_as_percent_of_their_mean_size": 21.4}, "RPBE against r²SCAN+rVV10": {"on_each_member's_sign": {"agree": 0, "disagree": 3}, "on_each_pair's_order": {"agree": 0, "disagree": 2, "too_close_to_tell": 1}, "mean_difference": 1.07, "mean_absolute_difference_as_percent_of_the_mean_size": 156.1, "mean_absolute_difference_in_changes_between_members_as_percent_of_their_mean_size": 152.4}}}, {"quantity": "the reaction energy, in eV", "methods_and_checks": ["A model of a step in thermal atomic layer etching. Materials and reagents are varied systematically, so this pair needn't be a known or workable etch. A star marks what is bound to the surface. Each gas is the one written molecule, though some would condense or form dimers, as those of Al and Ga do strongly. Plane-wave PAW DFT on slabs in the DFT code, with no zero-point terms. A learned potential proposed the structures, r²SCAN+rVV10 converged them, and any other method is a single point on those. This sort missed our check against the temperatures at which chlorosilanes begin to exchange Cl for F on fluoride powders, which tests only an order. Over 14 cases, the path's highest point over the free reagent in r²SCAN+rVV10 put 16 of 22 like pairs (73%) in the measured order, where the mark was 75% and chance gives 50%. No other reagent or sort of surface was tested. Si(CH₃)₄, which doesn't react, lay above SiCl₄ on 5 of the 5 fluorides that have both values, where the mark was 5 of 6. No single step's measured barrier was found. RPBE has no dispersion term, so can put a state that dispersion binds, as it does a large adsorbed molecule, far too high. The methods' agreement is therefore also counted without it. A search with twice the effort and another seed led DFT to a highest saddle or a product over 0.1 eV lower in 8 of 28 repeated cases (by up to 1.19 eV), and to another sort of outcome in 3. On bare oxides alone, it found a lower one in 4 of 7. "], "members": [{"member": "amorphous Al₂O₃ with 7.2 F per nm²", "note": "F* + Zn(C₂H₅)₂ → C₂H₅* + ZnF(C₂H₅). It's on the prepared surface, which can rebuild to a lower form. The surface after is in the lowest form that was found with the ligand on that atom, and not the path's own. In that form the metal atom has moved by 2.9 Å, and the value includes that. Its own record lists a doubt.", "r²SCAN+rVV10": 0.54, "rev-vdW-DF2": 0.31, "RPBE": 0.26, "HSE06-D3(BJ)": 0.49, "ωB97M-V": 0.38}, {"member": "fluorinated α-Al₂O₃(0001), with 10.2 F per nm²", "note": "F* + Zn(C₂H₅)₂ → C₂H₅* + ZnF(C₂H₅). It's on the prepared surface, which can rebuild to a lower form. Its own record lists a doubt.", "r²SCAN+rVV10": 0.44, "HSE06-D3(BJ)": 0.35, "rev-vdW-DF2": 0.37, "RPBE": 0.57, "ωB97M-V": 0.38}, {"member": "fluorinated α-Al₂O₃(0001), with 15.3 F per nm²", "note": "F* + Zn(C₂H₅)₂ → C₂H₅* + ZnF(C₂H₅). Its own record lists a doubt.", "r²SCAN+rVV10": 1.97, "HSE06-D3(BJ)": 1.83, "rev-vdW-DF2": 1.86, "RPBE": 2.2, "ωB97M-V": 1.9}], "agreement": {"margin": 0.03, "all methods but RPBE": {"on_each_member's_sign": {"agree": 3, "disagree": 0}, "on_each_pair's_order": {"agree": 2, "disagree": 1}}, "all methods": {"on_each_member's_sign": {"agree": 3, "disagree": 0}, "on_each_pair's_order": {"agree": 2, "disagree": 1}}, "rev-vdW-DF2 against r²SCAN+rVV10": {"on_each_member's_sign": {"agree": 3, "disagree": 0}, "on_each_pair's_order": {"agree": 2, "disagree": 1}, "mean_difference": -0.137, "mean_absolute_difference_as_percent_of_the_mean_size": 13.9, "mean_absolute_difference_in_changes_between_members_as_percent_of_their_mean_size": 10.5}, "HSE06-D3(BJ) against r²SCAN+rVV10": {"on_each_member's_sign": {"agree": 3, "disagree": 0}, "on_each_pair's_order": {"agree": 3, "disagree": 0}, "mean_difference": -0.0933, "mean_absolute_difference_as_percent_of_the_mean_size": 9.5, "mean_absolute_difference_in_changes_between_members_as_percent_of_their_mean_size": 5.9}, "ωB97M-V against r²SCAN+rVV10": {"on_each_member's_sign": {"agree": 3, "disagree": 0}, "on_each_pair's_order": {"agree": 2, "disagree": 0, "too_close_to_tell": 1}, "mean_difference": -0.0967, "mean_absolute_difference_as_percent_of_the_mean_size": 9.8, "mean_absolute_difference_in_changes_between_members_as_percent_of_their_mean_size": 6.5}, "RPBE against r²SCAN+rVV10": {"on_each_member's_sign": {"agree": 3, "disagree": 0}, "on_each_pair's_order": {"agree": 2, "disagree": 1}, "mean_difference": 0.0267, "mean_absolute_difference_as_percent_of_the_mean_size": 21.7, "mean_absolute_difference_in_changes_between_members_as_percent_of_their_mean_size": 33.3}}}]}